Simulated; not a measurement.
{"formula": "Sc3PtIn3Sn2", "space_group": "P-62m", "property": "relaxed structure and formation energy", "method": {"name": "r²SCAN", "program": "dft", "known_error": "On alloys and other crystals with few anions or none in our tests, it missed measured formation enthalpies by 0.05 eV per atom and volumes by 1.5% on average. Its competing phases and elements may have used any of our builds. Put on one zero, their energies agreed within 0.13 meV per atom in nine of ten, but about one magnetic run in fifty ended in another state."}, "notes": ["A learned potential took the relaxation's first steps, and DFT finished it. No distortion of lower symmetry was looked for, except any that an order of spins or orbitals brings, so the crystal may be unstable against one.", "The values with spin–orbit coupling rest on a further run, with no atom moved. All the others leave it out.", "The hull is built from a list of measured and predicted phases of these elements, in the same method. Most of those were relaxed by a learned potential and then loosely by DFT, which in a few left the potential's cell as it was.", "In our tests the cohesive energies of 22 transition metals missed by 0.4 eV per atom on average, and a compound carries its elements' errors in proportion.", "The states at the Fermi level are averaged over about 0.1 eV.", "Our list of phases has no other structure of this formula, so none was compared.", "r²SCAN puts grey tin, the reference for Sn, about 0.1 eV per atom too far below white tin, the metal (against the real difference in Mehl et al., arXiv:2010.07168). So a metal's formation energy can be about 0.1 eV too high for each Sn atom, as our fit to measured intermetallics also finds, with a wide scatter. That changes its energy above the hull only where elemental Sn is a competing phase."], "structure": {"cell": {"a": 7.407, "c": 4.204}, "sites": [["Sc", "3f", 0.3875, 0, 0], ["Pt", "1a", 0, 0, 0], ["In", "3g", 0.7573, 0, 0.5], ["Sn", "2d", "1/3", "2/3", 0.5]], "relaxed_in": "r²SCAN", "before_relaxation": {"source": "a calculated one from the Alexandria database", "space_group": "P-62m", "cell": {"a": 7.465, "c": 4.201}, "sites": [["Sc", "3f", 0.3872, 0, 0], ["Pt", "1a", 0, 0, 0], ["In", "3g", 0.7558, 0, 0.5], ["Sn", "2d", "1/3", "2/3", 0.5]]}}, "values": {"formation_energy_eV_per_atom": -0.617, "energy_above_hull_meV_per_atom": 83, "cohesive_energy_eV_per_atom": 4.12, "band_gap_eV": 0.0, "states_at_fermi_level_per_eV_per_atom": 0.69, "unenhanced_sommerfeld_coefficient_mJ_per_K2_per_mol_of_atoms": 1.62, "density_g_per_cm3": 7.58, "volume_Å3_per_atom": 22.19, "magnetic_order": "none", "formation_energy_with_spin_orbit_eV_per_atom": -0.616, "band_gap_with_spin_orbit_eV": 0.0, "states_at_fermi_level_with_spin_orbit_per_eV_per_atom": 0.69, "dimensions_of_bonding": 3, "is_polar": false, "nearest_neighbours_Å": {"Pt–In": 2.77, "In–Sn": 2.86, "Sc–Pt": 2.87}, "neighbours": {"Sc": "1 Pt at 2.87 Å, 4 Sn at 3.11 Å and 6 In (4 at 3.28 and 2 at 3.45 Å)", "Pt": "6 In at 2.77 Å and 3 Sc at 2.87 Å", "In": "2 Pt at 2.77 Å, 2 Sn at 2.86 Å, 2 In at 3.11 Å and 6 Sc (4 at 3.28 and 2 at 3.45 Å) [distorted cuboctahedron]", "Sn": "3 In at 2.86 Å and 6 Sc at 3.11 Å"}, "shortest_distances_of_other_pairs_Å": {"Sc–Sc": 3.97}, "lowest_mixture_of_other_formulas": [{"formula": "ScIn3", "space_group": "Pm-3m", "share_of_atoms": 0.444, "formation_energy_eV_per_atom": -0.396, "structure_is_from": "the Materials Project"}, {"formula": "ScPtSn", "space_group": "F-43m", "share_of_atoms": 0.333, "formation_energy_eV_per_atom": -1.107, "structure_is_from": "OQMD"}, {"formula": "ScSn", "space_group": "I4_1/amd", "share_of_atoms": 0.222, "formation_energy_eV_per_atom": -0.695, "structure_is_by_analogy": true}], "energy_above_that_mixture_meV_per_atom": 83}, "notes_on_the_results": {"notes": ["The formation energy is relative to hcp Sc (ferromagnetic in r²SCAN, unlike the real metal; the moments lower that metal by about 40 meV per Sc atom), fcc Pt, tetragonal In and grey Sn.", "The ScPtSn in the mixture lies 28 meV per atom below a measured form, which is in space group P-62c (COD 7222598).", "No lower state came from starting with parallel or opposed spins."]}, "run_times": {"relaxation_and_ground_state": ["The learned potential PET-MAD, first guess at the structure, which DFT may not use (9 atoms): 19 s on 4 vCPUs (AMD EPYC).", "r²SCAN single point, 12 runs (9 atoms): from 12 s (250 k-points, light settings) to 46 s (225 k-points, spin-polarised, light settings) on 4 vCPUs (Intel Xeon), summing to 5.3 min.", "r²SCAN single point, 8 runs (18 atoms, spin-polarised, light settings): from 12 s (5×5×5 k-mesh) to 46 s (180 k-points) on 16 vCPUs (Intel Xeon), summing to 3.6 min.", "r²SCAN relaxation (9 atoms, 225 k-points, 5 steps): 24 s on 4 vCPUs (Intel Xeon).", "r²SCAN single point with band energies (9 atoms, 270 k-points, bands at 120 k-points): 15 s on 16 vCPUs (Intel Xeon).", "r²SCAN single point with density of states (9 atoms, 112 k-points, 896-point k-mesh for the density of states): 23 s on 4 vCPUs (Intel Xeon).", "r²SCAN+SOC single point with density of states (9 atoms, 112 k-points, 896-point k-mesh for the density of states): 25 s on 16 vCPUs (Intel Xeon).", "Together these used 94 vCPU-minutes."]}}